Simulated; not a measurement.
{"material": "amorphous Ti₈₅Bi₁₅ oxide", "nominal_atomic_percent": {"Bi": 5.13, "O": 65.81, "Ti": 29.06}, "how_its_cells_were_made": "The learned potential PET-MAD-S 1.6 cooled 6 melts of about 100 atoms (starting temperature 3100 to 3200 K) at 68 to 71 K/ps, with its pressure corrected to DFT's, to 45% of their starting temperature, and then to 300 K in a few ps. VASP, in r²SCAN+rVV10 without spin, then relaxed each glass's atoms and volume at 0 K. Springs kept the hot anions from pairing. So fast a quench leaves more disorder than a real glass has, and the composition may really crystallise or unmix.", "cell": "Number 6 of 6. One cell's values scatter about the glass's.", "atoms_in_the_cell": {"Bi": 4, "O": 64, "Ti": 29}, "structure": {"method": "A learned potential's quench, last relaxed in r²SCAN+rVV10 by our DFT code.", "cubic_cell_side_angstrom": 10.398, "positions_angstrom": {"Bi": [[5.67, 0.3, 8.47], [9.37, 6.41, 4.35], [2.15, 1.39, 8.89], [7.83, 9.22, 0.78]], "O": [[9.69, 2.32, 3.59], [5.08, 1.21, 6.33], [6.02, 8.79, 2.13], [3.17, 6.83, 6.3], [8.29, 1.63, 8.7], [3.7, 4.49, 7.59], [1.4, 3.39, 8.45], [0.92, 5.67, 7.6], [2.35, 9.03, 5.67], [7.66, 2.78, 1.61], [8.85, 4.16, 8.53], [1.42, 0.38, 2.56], [5.89, 5.48, 8.48], [4.12, 1.2, 4.06], [2.67, 9.39, 0.11], [7.8, 9.24, 4.33], [3.8, 4.57, 10.0], [7.84, 6.73, 7.82], [6.85, 6.89, 0.23], [8.93, 4.89, 6.11], [4.36, 0.39, 1.57], [9.2, 0.07, 2.17], [6.04, 3.42, 4.3], [2.07, 1.2, 5.91], [7.54, 8.91, 8.78], [7.16, 6.8, 3.83], [2.86, 4.87, 2.37], [2.03, 1.84, 0.64], [5.81, 5.21, 2.15], [4.83, 9.15, 5.0], [2.07, 2.7, 3.59], [0.21, 10.18, 10.27], [4.03, 4.78, 4.93], [6.38, 3.21, 10.08], [9.44, 9.89, 7.3], [4.78, 6.91, 3.94], [1.25, 8.99, 7.92], [9.85, 7.72, 6.28], [10.09, 0.38, 5.05], [0.37, 8.56, 4.06], [1.15, 5.26, 10.37], [3.73, 9.97, 7.65], [6.71, 0.63, 0.27], [6.3, 5.59, 5.92], [1.86, 6.39, 4.18], [10.15, 2.31, 6.69], [6.39, 3.34, 7.43], [8.93, 7.15, 2.01], [2.55, 7.16, 9.01], [1.02, 3.99, 5.42], [4.03, 7.05, 1.05], [4.51, 2.87, 1.76], [8.71, 4.94, 0.71], [4.25, 1.94, 9.0], [8.09, 4.73, 3.31], [4.95, 7.58, 7.65], [0.17, 4.95, 2.53], [7.63, 1.3, 5.56], [9.82, 2.56, 0.6], [5.28, 8.91, 9.86], [6.72, 1.02, 3.15], [3.0, 8.67, 2.91], [0.96, 7.69, 1.21], [9.92, 7.55, 9.54]], "Ti": [[8.27, 3.02, 9.95], [0.41, 9.24, 5.95], [3.04, 8.24, 7.52], [5.12, 3.64, 8.78], [2.16, 5.06, 8.88], [6.33, 7.37, 8.91], [5.89, 1.75, 4.73], [9.17, 3.58, 2.4], [0.83, 2.13, 4.9], [0.03, 4.22, 7.11], [1.25, 8.94, 2.57], [7.51, 5.99, 1.7], [4.24, 8.87, 0.98], [8.81, 1.18, 7.0], [0.28, 1.0, 1.14], [6.08, 1.83, 1.49], [2.42, 4.58, 4.12], [3.67, 0.25, 5.61], [9.09, 8.08, 8.03], [3.21, 1.66, 2.19], [4.64, 5.79, 6.79], [3.16, 7.61, 4.48], [10.36, 6.01, 1.06], [7.49, 4.85, 7.34], [1.29, 8.4, 9.77], [6.13, 8.43, 3.9], [5.86, 5.25, 4.1], [4.15, 5.26, 1.26], [8.51, 0.43, 3.89]]}}, "density": {"method": "The volume that VASP's r²SCAN+rVV10 gave after the learned potential's quench.", "known_error": "It was 4% from the measured density (root mean square) in 45 oxide glasses and dense films.", "g_per_cm3": 4.8}, "thermal_conductivity": {"method": "Calculated by the harmonic theory of Allen and Feldman, in r²SCAN+rVV10 without spin, by our plane-wave PAW DFT code. That relaxed the cell's atoms again at its volume, to 0.003 eV/Å, and found its force constants by perturbation theory, at 500 eV and Γ. They were interpolated to 4×4×4 wavevectors, with the long-ranged forces of the Born charges. A mode's diffusivity sums its couplings to the others by the heat flux, and we gave that sum's delta function a Gaussian's standard deviation of 1.2 meV, which is four spacings of the lower half of the modes. The modes have Bose–Einstein statistics, and the structure is frozen at every temperature. Anharmonicity, the long free paths of sound waves, any electrons' heat and a film's interfaces are left out.", "known_error": "It usually reads low, and it failed its check on films. For about 55 bulk oxide glasses at room temperature, it gave a median 0.8 of the measured value, and 0.65 to 1.1 for eight in ten. About a quarter of those were measured as diffusivities, which we multiplied by our own heat capacities. For 19 oxide and nitride films the median was 0.8 too, but that range was 0.5 to 1.6, and it predicted the changes between one laboratory's films no better than assuming none. In–Zn and In–Ga–Zn oxides read 0.45 to 0.75, and no oxide of Hf or Zr could be checked. Other temperatures are nearly unchecked, and the cold values can be much lower still, as Si₃N₄'s was at 100 K.", "at_300_k_w_per_m_k": 1.1, "along_x_y_and_z_at_300_k_w_per_m_k": [1.17, 1.08, 1.05], "by_temperature_w_per_m_k": {"100 K": 0.476, "150 K": 0.71, "200 K": 0.884, "250 K": 1.01, "300 K": 1.1, "400 K": 1.21, "500 K": 1.28, "600 K": 1.32}}, "dielectric_response": {"method": "Perturbation theory in r²SCAN+rVV10 by our DFT code, on a shifted 2×2×2 mesh, with the ions' part from the harmonic modes at Γ. One soft mode can dominate that part in a cell.", "known_error": "These weren't themselves checked against measurements. In 356 oxide cells both constants were a median 2% above those of a method in VASP, whose static constant erred by about 25% against measured oxides. That one was 1.6 to 1.8 times too high for five of nine films with much La or Zr, and only 0.4 to 0.6 of the four highest measured constants, those of Nb₂O₅, SrTa₂O₆, LaLuO₃ and a bismuth borate.", "electronic_dielectric_constant": 5.75, "static_dielectric_constant": 35.3, "mean_born_charges_e": {"Bi": 4.88, "O": -2.72, "Ti": 5.33}}, "run_times": ["r²SCAN+rVV10 relaxation, perturbation theory with a field and Allen–Feldman sums in our DFT code (97 atoms): 535 s on 16 vCPUs (AMD EPYC)."]}